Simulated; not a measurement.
{"material": "TiN on diamond(111)", "family": "contacts to diamond", "design": {"semiconductor": "diamond", "face": "(111)", "contact": "TiN", "termination": null}, "name": "TiN on diamond(111)", "semiconductor": "diamond", "semiconductor_face": "(111)", "contact": "TiN", "contact_structure": "rock salt", "contact_space_group": "Fm-3m", "spin": "none, so any magnetic order is left out", "terminating_element": null, "segregated_element": null, "method": "Periodic cells of alternating semiconductor and contact, each with two interfaces and its own orientation of the contact, which takes the strain. The learned potential PET-MAD chose each cell's endings and arrangement. Our DFT code then relaxed all but the semiconductor's middle in r²SCAN (PAW, 480 eV). A barrier joins r²SCAN's Fermi level to the bulk's HSE06 band edges through the electrostatic potential in that middle, with spin–orbit coupling in the valence edge. It and the interface energy are means of the cell's two interfaces. The interface energy is against the bulk semiconductor and the strained contact, whose strain energy is the learned potential's, at the chemical potentials given, and against the pure element for any added atoms. A relaxation has settled once its forces are under 0.12 eV/Å and the next step promises under 0.03 eV, or once they are under 0.35 eV/Å and two steps have gained under 0.03 eV.", "check_against_measurements": {"summary": "This method failed its comparison with measurements on such contacts. Against published hole barriers of 38 contacts on bare or terminated diamond, it was 0.62 eV off (root mean square), and 0.31 eV too high on average. The difference between two contacts or terminations was 0.66 eV off, which ties with the 0.67 eV of predicting none. Compounds and interface energies are unchecked. That comparison came before terminated faces were made to keep their order, and a rerun of most of those cases was no better. The calculated gap is 5.30 eV, against a measured 5.47 (as quoted by Baumann and Nemanich, Journal of Applied Physics 83, 2072, 1998). So these values are this method's, and aren't known to be a real contact's.", "properties": {}}, "notes": ["with one cell, the barrier is that of the arrangement found, and another search could give a different one", "every interface is clean and at 0 K; the search lets the outer 3 to 4 Å of each crystal mix, which for a reactive metal can take up most or all of the contact, as that may be only 11 Å thick", "the search is short and can miss the lowest arrangement, and the barriers have no image lowering or band bending", "the k-mesh is shifted to leave out the zone's centre, so states at a band's very edge aren't sampled; a negative barrier means that the Fermi level lies in the band, and its size is rough", "VASP supplied the band edges' small steps from the k-mesh to the true extrema, and the spin–orbit shift"], "electron_barrier_eV": 4.3, "hole_barrier_eV": 1.0, "hse06_band_gap_eV": 5.3, "interface_energy_J_per_m2": 3.59, "values_are": "means over the cells", "cells_without_a_result": 0, "barrier_standard_error_eV": 0.14, "barrier_standard_error_is": "from the 0.14 eV by which such a contact's cells usually scatter", "chemical_potentials_against_the_elements_eV": {"C": 0.0, "Ti": -1.95, "N": -1.95}, "cells": [{"contact_face": "(111)", "contact_strains_percent": [-2.9, -2.9], "area_angstrom2": 22.0, "formula": "C80N15Ti18", "electron_barrier_eV": 4.3, "hole_barrier_eV": 1.0, "interface_energy_J_per_m2": 3.59, "k_mesh": [6, 6, 1], "largest_force_eV_per_angstrom": 0.346, "relaxation_settled": true, "thickest_mixed_layer_angstrom": 0.0, "contact_atoms": 33, "contact_atoms_over_3.6_angstrom_from_the_semiconductors": 21, "structure_from_the_learned_potential": {"lattice_angstrom": [[5.035, 0.0, 0.0], [-2.518, 4.361, 0.0], [0.42, -0.74, 35.308]], "species": ["Ti", "Ti", "Ti", "N", "N", "N", "Ti", "Ti", "Ti", "C", "C", "C", "C", "C", "C", "C", "C", "C", "C", "C", "C", "C", "C", "C", "C", "C", "C", "C", "C", "C", "C", "C", "C", "C", "C", "C", "C", "C", "C", "C", "C", "C", "C", "C", "C", "C", "C", "C", "C", "C", "C", "C", "C", "C", "C", "C", "C", "C", "C", "C", "C", "C", "C", "C", "C", "C", "C", "C", "C", "C", "C", "C", "C", "C", "C", "C", "C", "C", "C", "C", "C", "C", "C", "C", "C", "C", "C", "C", "C", "Ti", "Ti", "Ti", "N", "N", "N", "Ti", "Ti", "Ti", "N", "N", "N", "Ti", "Ti", "Ti", "N", "N", "N", "Ti", "Ti", "Ti", "N", "N", "N"], "cartesian_positions_angstrom": [[2.92, 3.66, -14.906], [0.438, 2.182, -14.906], [2.917, 0.709, -14.905], [4.62, 0.719, -13.672], [2.081, 2.182, -13.674], [-0.421, 3.647, -13.674], [3.771, 2.182, -12.623], [1.251, 3.639, -12.43], [1.257, 0.732, -12.367], [1.258, 2.195, -10.553], [0.007, 4.356, -10.548], [2.508, 4.36, -10.554], [3.776, 2.184, -10.518], [1.258, 0.731, -10.068], [-0.004, 2.905, -10.031], [2.522, 2.909, -10.032], [3.778, 0.735, -10.033], [1.253, 0.733, -8.478], [-0.0, 2.906, -8.473], [2.514, 2.911, -8.472], [3.772, 0.719, -8.474], [-1.258, 3.639, -7.971], [2.515, 1.456, -7.972], [-0.008, 1.455, -7.97], [1.254, 3.63, -7.958], [-1.255, 3.636, -6.419], [0.0, 1.451, -6.422], [2.522, 1.452, -6.423], [1.26, 3.631, -6.418], [1.26, 2.176, -5.906], [3.779, 2.182, -5.911], [0.003, 4.361, -5.908], [2.518, 4.359, -5.911], [-1.259, 2.177, -4.37], [1.261, 2.176, -4.366], [2.523, -0.005, -4.37], [0.001, -0.003, -4.369], [1.264, 0.723, -3.858], [0.003, 2.901, -3.858], [3.778, 0.725, -3.85], [2.517, 2.902, -3.856], [1.259, 0.727, -2.313], [0.0, 2.907, -2.313], [3.777, 0.727, -2.313], [2.518, 2.907, -2.313], [2.518, 1.454, -1.799], [1.259, 3.634, -1.799], [0.0, 1.454, -1.799], [-1.259, 3.634, -1.799], [2.518, 1.454, -0.257], [1.259, 3.634, -0.257], [0.0, 1.454, -0.257], [-1.259, 3.634, -0.257], [-1.259, 2.18, 0.257], [-2.518, 4.361, 0.257], [1.259, 2.18, 0.257], [0.0, 4.361, 0.257], [-1.259, 2.18, 1.799], [-2.518, 4.361, 1.799], [1.259, 2.18, 1.799], [0.0, 4.361, 1.799], [0.0, 2.907, 2.313], [1.259, 0.727, 2.313], [2.518, 2.907, 2.313], [3.777, 0.727, 2.313], [0.008, 2.911, 3.853], [1.274, 0.734, 3.86], [2.526, 2.908, 3.86], [3.782, 0.73, 3.856], [2.531, 1.459, 4.37], [0.008, 1.455, 4.369], [-1.251, 3.638, 4.367], [1.269, 3.637, 4.368], [2.524, 1.451, 5.903], [1.262, 3.631, 5.914], [-1.249, 3.629, 5.916], [0.009, 1.456, 5.917], [-1.259, 2.174, 6.415], [2.524, 0.005, 6.417], [1.274, 2.178, 6.418], [5.04, -0.001, 6.422], [-1.249, 2.187, 7.973], [1.251, 2.182, 7.975], [0.002, 4.35, 7.974], [5.03, -0.007, 8.015], [0.002, 2.905, 8.459], [2.517, 2.885, 8.491], [1.269, 0.728, 8.489], [3.763, 0.737, 8.488], [2.513, 4.353, 10.308], [2.513, 1.446, 10.368], [-0.006, 2.899, 10.561], [1.685, 2.9, 11.61], [4.186, 1.434, 11.61], [1.666, -0.0, 11.611], [3.364, 0.012, 12.844], [0.845, 1.423, 12.842], [3.326, 2.901, 12.844], [-0.004, 2.898, 14.1], [2.514, 4.352, 14.113], [2.514, 1.445, 14.111], [4.19, 1.446, 15.38], [1.672, 2.898, 15.382], [-0.844, 4.352, 15.382], [0.836, 4.351, 16.622], [0.834, 1.444, 16.622], [3.354, 2.897, 16.622], [-0.006, 2.896, 17.864], [2.511, 4.352, 17.863], [2.513, 1.444, 17.864], [4.193, 1.443, 19.143], [1.675, 2.896, 19.132], [-0.843, 4.35, 19.13]]}, "structure_relaxed_in_r2scan": {"lattice_angstrom": [[5.035, 0.0, 0.0], [-2.518, 4.361, 0.0], [0.428, -0.734, 35.213]], "species": ["Ti", "Ti", "Ti", "N", "N", "N", "Ti", "Ti", "Ti", "C", "C", "C", "C", "C", "C", "C", "C", "C", "C", "C", "C", "C", "C", "C", "C", "C", "C", "C", "C", "C", "C", "C", "C", "C", "C", "C", "C", "C", "C", "C", "C", "C", "C", "C", "C", "C", "C", "C", "C", "C", "C", "C", "C", "C", "C", "C", "C", "C", "C", "C", "C", "C", "C", "C", "C", "C", "C", "C", "C", "C", "C", "C", "C", "C", "C", "C", "C", "C", "C", "C", "C", "C", "C", "C", "C", "C", "C", "C", "C", "Ti", "Ti", "Ti", "N", "N", "N", "Ti", "Ti", "Ti", "N", "N", "N", "Ti", "Ti", "Ti", "N", "N", "N", "Ti", "Ti", "Ti", "N", "N", "N"], "cartesian_positions_angstrom": [[2.923, 3.658, -14.874], [0.432, 2.174, -14.874], [2.909, 0.705, -14.872], [4.612, 0.723, -13.65], [2.083, 2.181, -13.651], [-0.426, 3.64, -13.646], [3.767, 2.181, -12.607], [1.249, 3.638, -12.422], [1.254, 0.728, -12.365], [1.258, 2.193, -10.552], [0.008, 4.355, -10.552], [2.507, 4.354, -10.552], [3.777, 2.182, -10.501], [1.258, 0.728, -10.079], [-0.004, 2.904, -10.033], [2.522, 2.905, -10.035], [3.774, 0.734, -10.038], [1.26, 0.727, -8.484], [0.007, 2.907, -8.47], [2.515, 2.907, -8.474], [3.781, 0.724, -8.477], [-1.257, 3.633, -7.978], [2.52, 1.451, -7.976], [0.002, 1.451, -7.968], [1.262, 3.637, -7.968], [-1.256, 3.633, -6.428], [0.002, 1.454, -6.417], [2.515, 1.452, -6.425], [1.258, 3.63, -6.429], [1.261, 2.182, -5.907], [3.774, 2.181, -5.912], [0.002, 4.359, -5.916], [2.517, 4.356, -5.92], [-1.259, 2.181, -4.365], [1.257, 2.178, -4.364], [2.517, 0.004, -4.374], [-0.0, 0.004, -4.377], [1.258, 0.725, -3.853], [-0.0, 2.913, -3.855], [3.777, 0.725, -3.855], [2.516, 2.912, -3.857], [1.259, 0.727, -2.313], [0.0, 2.907, -2.313], [3.777, 0.727, -2.313], [2.518, 2.907, -2.313], [2.518, 1.454, -1.799], [1.259, 3.634, -1.799], [0.0, 1.454, -1.799], [-1.259, 3.634, -1.799], [2.518, 1.454, -0.257], [1.259, 3.634, -0.257], [0.0, 1.454, -0.257], [-1.259, 3.634, -0.257], [-1.259, 2.18, 0.257], [-2.518, 4.361, 0.257], [1.259, 2.18, 0.257], [0.0, 4.361, 0.257], [-1.259, 2.18, 1.799], [-2.518, 4.361, 1.799], [1.259, 2.18, 1.799], [0.0, 4.361, 1.799], [0.0, 2.907, 2.313], [1.259, 0.727, 2.313], [2.518, 2.907, 2.313], [3.777, 0.727, 2.313], [-0.004, 2.907, 3.86], [1.253, 0.725, 3.854], [2.513, 2.908, 3.855], [3.773, 0.725, 3.855], [2.512, 1.452, 4.36], [-0.005, 1.451, 4.37], [-1.265, 3.634, 4.37], [1.256, 3.634, 4.372], [2.514, 1.452, 5.899], [1.254, 3.631, 5.922], [-1.262, 3.633, 5.922], [-0.007, 1.453, 5.92], [-1.271, 2.176, 6.418], [2.514, 0.007, 6.417], [1.26, 2.173, 6.416], [5.031, -0.001, 6.429], [-1.25, 2.187, 7.979], [1.255, 2.183, 7.977], [0.004, 4.354, 7.979], [5.037, -0.0, 8.023], [0.003, 2.908, 8.446], [2.519, 2.894, 8.495], [1.272, 0.734, 8.494], [3.768, 0.734, 8.494], [2.52, 4.359, 10.308], [2.523, 1.449, 10.366], [0.005, 2.905, 10.551], [1.689, 2.906, 11.594], [4.199, 1.446, 11.591], [1.679, 0.002, 11.595], [3.38, 0.02, 12.817], [0.849, 1.428, 12.819], [3.339, 2.913, 12.818], [0.004, 2.905, 14.081], [2.52, 4.358, 14.09], [2.522, 1.451, 14.082], [4.199, 1.449, 15.364], [1.684, 2.9, 15.358], [-0.842, 4.358, 15.36], [0.841, 4.356, 16.579], [0.841, 1.452, 16.579], [3.359, 2.9, 16.579], [0.001, 2.903, 17.793], [2.525, 4.354, 17.798], [2.516, 1.451, 17.799], [4.196, 1.447, 19.076], [1.678, 2.901, 19.075], [-0.838, 4.355, 19.067]]}}], "notes_on_the_results": {"notes": ["the chemical potentials given are in the middle of the range that the two crystals allow; the search could add or remove atoms at those, as if from a reservoir, and the interface energy includes what that gained; had the two crystals been their only source, with pure elements left over, the same cells would give about 5.7 J/m², or less if those elements reacted in turn"]}, "run_times": ["structure search with the learned potential PET-MAD, 5 runs (113 to 217 atoms): 799 to 1,103 s each on 16 vCPUs (AMD EPYC, Intel Xeon).", "r²SCAN relaxation in our DFT code (113 atoms): 389 s on 16 vCPUs (Intel Xeon).", "r²SCAN single point in our DFT code (113 atoms): 123 s on 16 vCPUs (AMD EPYC)."]}